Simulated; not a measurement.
{"material": "amorphous Ta₅₇Nb₄₃ oxide", "family": "optical oxide films and glasses", "design": {"base": "Ta", "second": "Nb", "second_percent": 43, "third": null, "third_percent": 0, "fourth": null, "fourth_percent": 0}, "nominal_atomic_percent": {"Nb": 12.29, "O": 71.43, "Ta": 16.29}, "method": "One cell of this glass, which learned potentials quenched from the melt and DFT then relaxed. One cell's values scatter about the glass's. Springs kept the hot anions from pairing. So fast a quench leaves more disorder than a real glass has, and the composition may really crystallise or unmix. VASP then calculated the cells in r²SCAN+rVV10 at one k-point, without spin. A cell counts as relaxed if no force is over 0.15 eV/Å. A learned potential proposes how the ions follow a strain or a field, and directions in which it slides are pinned. That can leave one cell's modulus a fifth too high. The moduli are Voigt's averages, an upper bound. Neighbours are counted within 1.32 times the cation's usual distance to its three nearest anions, and their means are over the cations. The mean bond length averages each kind of bond's median. The formation energy is from the elements' crystals and molecules, whose runs had their own cutoff and k-meshes, with no correction. The electrons' responses are plain r²SCAN's. The spectrum is of independent electrons on a finer mesh, with the empty bands raised by HSE06's shift. Tauc's line is fitted where α is 30,000 to 200,000 per cm, and no gap is given where it ends well below the cells' lowest transitions. The index is at 633 nm, from ε∞ in a finite field, with that spectrum's dispersion.", "check_against_measurements": {"summary": "Against measurements on dense films and bulk glasses of oxides and oxynitrides, this method's mean error, and its root-mean-square error in a change, were: density 1% low and 5% (45 cases); Young's modulus 18% low and 21% (29 cases); index 1% high and 3% (34 cases); dielectric constant κ 3% low and 37% (76 cases); Tauc gap 13% low and 23% (31 cases, and 1 with no value). Over amorphous materials of all sorts, they were 1% high and 2% for 50 bond lengths, and 1% high and 13% for 53 coordination numbers. No formation energy or thermal conductivity was compared.", "properties": {"density": {"bar": "met", "least_change_taken_as_resolved": "12%"}, "Young's modulus": {"bar": "missed, with an error in a change of 21% (23% among films), against a bar of 11% and 64% for predicting no change", "least_change_taken_as_resolved": "26%"}, "refractive index": {"bar": "missed, with an error in a change of 4.1% among films, against a bar of 3.5% and 19% for predicting no change", "least_change_taken_as_resolved": "7%"}, "dielectric constant κ": {"bar": "missed, with an error in a change of 37% (45% among films), against a bar of 15% and 90% for predicting no change", "least_change_taken_as_resolved": "57%"}, "Tauc gap": {"bar": "missed, with an error in a change of 23%, against a bar of 9% and 39% for predicting no change", "least_change_taken_as_resolved": "26%"}, "mean bond length": {"bar": "missed, with an error in a change of 2.7% among films, against a bar of 2% and 22% for predicting no change", "least_change_taken_as_resolved": "4%"}, "mean coordination number": {"bar": "missed, with an error in a change of 13% (15% among films), against a bar of 10% and 69% for predicting no change", "least_change_taken_as_resolved": "17%"}}}, "atoms_in_the_cell": {"Nb": 12, "O": 70, "Ta": 16}, "density_g_per_cm3": 6.333, "youngs_modulus_gpa": 111.554, "mean_coordination": 5.643, "mean_bond_length_angstrom": 1.965, "formation_energy_ev_per_atom": -2.983, "static_dielectric_constant": 23.042, "refractive_index": 2.188, "tauc_gap_ev": 4.356, "bulk_modulus_gpa": 68.574, "shear_modulus_gpa": 45.389, "electronic_dielectric_constant": 4.557, "hse06_gap_between_levels_at_gamma_ev": 4.445, "failures": [], "structure_from_the_learned_potential": {"cubic_cell_side_angstrom": 11.065, "positions_angstrom": {"Nb": [[2.899, 8.599, 6.507], [6.378, 6.007, 5.214], [8.392, 10.188, 9.571], [3.862, 4.237, 1.457], [10.967, 10.209, 7.58], [9.716, 5.902, 5.506], [8.576, 4.649, 8.815], [3.829, 10.947, 2.74], [10.079, 2.135, 0.984], [1.939, 5.687, 10.105], [0.279, 5.324, 2.315], [1.383, 8.771, 3.097]], "O": [[7.92, 2.138, 6.493], [1.967, 10.834, 3.32], [4.413, 9.515, 5.775], [9.219, 9.627, 7.763], [0.538, 5.591, 5.838], [5.511, 9.915, 2.248], [7.844, 0.738, 8.928], [1.026, 2.008, 4.663], [1.229, 7.002, 2.825], [0.785, 9.091, 1.182], [9.857, 3.355, 8.836], [0.954, 7.283, 9.796], [8.765, 0.026, 0.344], [4.304, 8.236, 0.268], [8.958, 2.825, 2.842], [0.02, 1.704, 10.596], [5.215, 1.964, 9.298], [2.11, 5.35, 0.851], [7.877, 5.129, 1.887], [10.882, 3.805, 1.217], [0.234, 10.584, 5.817], [1.892, 8.549, 4.975], [10.429, 6.617, 0.856], [6.857, 9.309, 8.525], [1.582, 9.244, 7.742], [4.328, 8.565, 8.182], [3.276, 6.809, 6.713], [10.172, 7.784, 5.364], [4.45, 1.043, 4.05], [7.55, 9.522, 5.419], [10.701, 9.56, 3.601], [9.481, 1.096, 4.664], [10.821, 0.93, 8.016], [7.065, 3.664, 8.586], [1.143, 3.159, 7.187], [1.353, 4.39, 3.476], [5.861, 7.042, 9.43], [6.628, 7.508, 1.205], [8.355, 2.807, 0.374], [8.403, 5.681, 10.343], [3.641, 0.72, 1.13], [3.107, 3.65, 5.413], [8.183, 10.242, 3.04], [1.027, 4.254, 9.58], [5.683, 5.219, 6.921], [8.032, 7.017, 4.807], [5.344, 2.58, 6.394], [3.536, 5.666, 9.188], [9.066, 5.759, 7.359], [2.277, 1.538, 9.171], [6.716, 9.857, 10.854], [6.599, 1.35, 1.632], [5.672, 3.957, 1.113], [6.699, 2.763, 3.85], [10.604, 9.85, 9.744], [5.641, 7.348, 3.897], [5.298, 4.779, 4.312], [10.796, 0.961, 2.253], [10.133, 3.701, 5.342], [8.908, 8.32, 10.789], [10.021, 5.57, 3.526], [3.35, 8.887, 2.709], [6.051, 7.508, 6.582], [7.891, 4.711, 5.204], [5.894, 0.203, 7.167], [3.708, 3.166, 2.87], [4.221, 6.092, 1.995], [8.86, 7.793, 2.533], [3.371, 3.132, 0.002], [4.21, 10.592, 9.883]], "Ta": [[8.535, 2.782, 4.823], [10.858, 8.341, 10.897], [7.295, 3.248, 1.889], [7.257, 10.716, 1.522], [0.562, 2.444, 8.822], [6.519, 1.885, 7.789], [4.849, 6.52, 7.969], [6.176, 9.473, 6.645], [8.327, 6.716, 0.984], [0.104, 0.521, 4.096], [8.89, 8.699, 4.155], [4.972, 7.766, 2.18], [1.208, 3.82, 5.393], [4.722, 2.951, 4.679], [5.215, 8.959, 9.915], [3.763, 1.366, 10.259]]}}, "structure_relaxed_by_dft": {"cubic_cell_side_angstrom": 11.039, "positions_angstrom": {"Nb": [[2.895, 8.56, 6.506], [6.365, 6.008, 5.18], [8.394, 10.163, 9.55], [3.815, 4.213, 1.474], [10.943, 10.168, 7.555], [9.692, 5.873, 5.469], [8.557, 4.638, 8.804], [3.836, 10.918, 2.754], [9.992, 2.071, 0.951], [1.938, 5.677, 10.073], [0.265, 5.273, 2.264], [1.385, 8.732, 3.099]], "O": [[7.909, 2.167, 6.498], [1.974, 10.806, 3.334], [4.397, 9.489, 5.761], [9.189, 9.579, 7.751], [0.558, 5.591, 5.811], [5.499, 9.881, 2.246], [7.828, 0.736, 8.914], [1.044, 2.014, 4.646], [1.193, 6.979, 2.814], [0.845, 9.08, 1.167], [9.82, 3.331, 8.834], [0.961, 7.28, 9.75], [8.759, 0.118, 0.379], [4.27, 8.215, 0.27], [8.899, 2.775, 2.806], [0.042, 1.707, 10.577], [5.204, 1.957, 9.309], [2.066, 5.328, 0.851], [7.837, 5.126, 1.885], [10.753, 3.801, 1.176], [0.233, 10.543, 5.795], [1.892, 8.513, 4.974], [10.418, 6.636, 0.85], [6.851, 9.268, 8.512], [1.594, 9.235, 7.738], [4.328, 8.529, 8.168], [3.271, 6.764, 6.719], [10.18, 7.768, 5.342], [4.477, 1.005, 4.085], [7.548, 9.526, 5.419], [10.68, 9.545, 3.571], [9.47, 1.089, 4.655], [10.774, 0.916, 7.99], [7.024, 3.674, 8.597], [1.127, 3.147, 7.147], [1.372, 4.369, 3.421], [5.868, 7.015, 9.426], [6.61, 7.507, 1.186], [8.275, 2.825, 0.343], [8.428, 5.697, 10.323], [3.629, 0.705, 1.137], [3.124, 3.673, 5.406], [8.165, 10.24, 3.038], [1.024, 4.249, 9.525], [5.695, 5.186, 6.892], [8.027, 7.026, 4.833], [5.321, 2.569, 6.405], [3.558, 5.628, 9.205], [9.055, 5.715, 7.33], [2.268, 1.514, 9.123], [6.715, 9.861, 10.83], [6.522, 1.357, 1.639], [5.621, 3.975, 1.082], [6.663, 2.745, 3.859], [10.566, 9.87, 9.729], [5.653, 7.342, 3.873], [5.282, 4.772, 4.298], [10.771, 0.966, 2.244], [10.12, 3.698, 5.296], [8.892, 8.35, 10.798], [9.989, 5.552, 3.495], [3.352, 8.866, 2.73], [6.036, 7.486, 6.568], [7.88, 4.705, 5.144], [5.89, 0.204, 7.182], [3.709, 3.098, 2.872], [4.177, 6.073, 2.003], [8.836, 7.781, 2.543], [3.315, 3.114, 0.017], [4.208, 10.555, 9.855]], "Ta": [[8.521, 2.766, 4.801], [10.862, 8.345, 10.869], [7.238, 3.254, 1.869], [7.232, 10.713, 1.524], [0.562, 2.432, 8.785], [6.502, 1.904, 7.789], [4.852, 6.476, 7.951], [6.161, 9.457, 6.638], [8.319, 6.712, 0.983], [0.13, 0.522, 4.08], [8.888, 8.699, 4.161], [4.95, 7.749, 2.159], [1.237, 3.833, 5.363], [4.726, 2.927, 4.664], [5.226, 8.918, 9.891], [3.738, 1.344, 10.244]]}}, "run_times": ["melt and quench on the learned potential PET-MAD-S 1.6 (with VASP's single points, to correct its pressure), 3 runs (98 atoms): 5,675 to 9,633 s each on 4 vCPUs (AMD EPYC).", "r²SCAN+rVV10 relaxation in VASP, 6 runs (98 atoms): 433 to 1,427 s each on 16 vCPUs (AMD EPYC, Intel Xeon).", "r²SCAN response to a field in VASP, 4 runs (98 atoms): 1,511 to 3,569 s each on 16 vCPUs (AMD EPYC, Intel Xeon).", "r²SCAN response to a field in VASP (again, by damped steps, as the Born charges had missed their sum rule), 2 runs (98 atoms): 3,010 to 7,017 s each on 16 vCPUs (AMD EPYC, Intel Xeon).", "r²SCAN+rVV10 force constants in VASP, 4 runs (98 atoms): 522 to 755 s each on 16 vCPUs (AMD EPYC, Intel Xeon).", "r²SCAN+rVV10 elastic constants in VASP, 6 runs (98 atoms): 899 to 1,463 s each on 16 vCPUs (AMD EPYC, Intel Xeon).", "HSE06 levels in VASP, 4 runs (98 atoms): 209 to 426 s each on 16 vCPUs (AMD EPYC, Intel Xeon).", "r²SCAN optical spectrum in VASP, 4 runs (98 atoms): 503 to 1,231 s each on 16 vCPUs (AMD EPYC, Intel Xeon).", "melt and quench on the learned potential PET-MAD-S 1.6, 3 runs (98 atoms): 8,125 to 10,199 s each on 4 vCPUs (AMD EPYC)."]}